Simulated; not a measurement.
{"formula": "Ca2Rh2As", "space_group": "C2/c", "property": "Bader charges", "method": {"name": "r²SCAN, with Bader's analysis of the density", "program": "our DFT code", "known_error": "In our tests on over 100 crystals, our DFT code's and VASP's mean charges of an element differed by 0.01 e in the median, and by about 0.3 e at most, in perchlorates, where our DFT code's match a calculation with all the electrons."}, "notes": ["A Bader charge is not an oxidation state: in a salt it's usually smaller, and in an alloy it also counts how the atoms share the space.", "Our own script averages the atoms' charges, and gives any maximum of the density on a bond between two like atoms of a non-metal or metalloid to those atoms.", "Electrons between the atoms, as in an electride, count as an atom's unless the density has a maximum there."], "structure": {"cell": {"a": 9.7, "b": 5.642, "c": 7.59, "beta": 101.94}, "sites": [["Ca", "8f", 0.149, 0.1335, 0.1485], ["Rh", "8f", 0.1263, 0.3649, 0.5029], ["As", "4e", 0, 0.6069, 0.25]], "relaxed_in": "r²SCAN", "starting_structure": "a calculated one from the Open Quantum Materials Database"}, "values": {"mean_charges_e": {"Ca": 1.35, "Rh": -1.06, "As": -0.58}, "mean_basin_volumes_Å3": {"Ca": 14.0, "Rh": 25.1, "As": 23.4}}, "ground_state": {"method": "r²SCAN", "program": "our DFT code", "energy_above_hull_meV_per_atom": 56, "magnetic_order": "none"}, "run_times": {"this_property": ["Our DFT code, r²SCAN single point with Bader charges (10 atoms, 450 k-points): 17 s on 16 vCPUs (AMD EPYC)."]}}